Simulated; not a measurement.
{"formula": "K2Tl2Se2S", "space_group": "C2/m", "property": "Bader charges", "method": {"name": "r²SCAN+rVV10, with Bader's analysis of the density", "program": "our DFT code", "known_error": "In our tests on over 100 crystals, our DFT code's and VASP's mean charges of an element differed by 0.01 e in the median, and by about 0.3 e at most, in perchlorates, where our DFT code's match a calculation with all the electrons."}, "notes": ["A Bader charge is not an oxidation state: in a salt it's usually smaller, and in an alloy it also counts how the atoms share the space.", "Our own script averages the atoms' charges, and gives any maximum of the density on a bond between two like atoms of a non-metal or metalloid to those atoms.", "The values leave out spin–orbit coupling."], "caution": "The crystal's structure or ground state is in some doubt; see the notes after the results.", "structure": {"cell": {"a": 14.758, "b": 4.249, "c": 8.162, "beta": 119.08}, "sites": [["K", "4i", 0.4667, 0, 0.2483], ["Tl", "4i", 0.1957, 0, 0.2714], ["Se", "4i", 0.1563, 0, 0.5996], ["S", "2a", 0, 0, 0]], "relaxed_in": "r²SCAN+rVV10", "starting_structure": "a calculated one from the Alexandria database"}, "values": {"mean_charges_e": {"K": 0.82, "Tl": 0.56, "Se": -0.92, "S": -0.92}, "mean_basin_volumes_Å3": {"K": 22.2, "Tl": 31.3, "Se": 39.2, "S": 33.5}}, "ground_state": {"method": "r²SCAN+rVV10", "program": "our DFT code", "energy_above_hull_meV_per_atom": 63, "magnetic_order": "none"}, "notes_on_the_results": {"notes": ["The basins leave out 2% of the cell, where the density is under 0.001 electrons per bohr³.", "The remaining notes are on the crystal's structure and ground state.", "In r²SCAN+rVV10, a gap as narrow as this crystal's is often half the real one, or less."]}, "run_times": {"this_property": ["Our DFT code, r²SCAN+rVV10 single point with Bader charges (7 atoms, 200 k-points): 34 s on 4 vCPUs (Intel Xeon)."]}}